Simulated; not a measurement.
{"property": "core-level binding energies and their shifts (XPS)", "surface": "α-cristobalite SiO₂(101) with 4.9 single silanols per nm²", "species": "SiMe3(OMe) (methoxytrimethylsilane), adsorbed whole. No atom of it is within bonding distance of the surface. It accepts 1 hydrogen bond.", "structure_from": "r²SCAN+rVV10 in our DFT code relaxed it, after a search with a learned potential. It's the lowest structure found in which the adsorbate stays whole, and its reactions, which may lead lower, weren't searched for. In that functional it lies at -0.84 eV from the clean slab and the free adsorbate.", "series": ["Core levels after adsorption of trimethylsilyl compounds, Me3SiX, on α-cristobalite SiO₂(101) with 4.9 single silanols per nm², changing the group X", "Core levels after adsorption of the methoxysilanes on α-cristobalite SiO₂(101) with 4.9 single silanols per nm², changing the number of methoxy groups", "Core levels after adsorption of SiMe3(OMe) on hydroxylated crystalline oxides, changing the oxide", "Core levels after adsorption of SiMe3(OMe) on hydroxylated SiO₂, changing its form and face", "Core levels after adsorption of SiMe3(OMe) on the metals, nitrides and oxides that meet in selective deposition, changing the surface"], "slab": "The slab was cut from the bulk crystal, with two sheets of tetrahedra. Its lowest layers are held at the bulk's places, and their cut bonds are capped with H. Its top was annealed with the learned potential PET-MAD-S 1.6, and r²SCAN+rVV10 then chose among several forms. Here its cell has 65 O, 33 Si, 28 H and 4 C in all, on 1.63 nm², which makes 0.61 of the added species per nm².", "definition": "A binding energy is the energy that takes one electron out of that atom's core shell, with the other electrons relaxed and the nuclei held, as in the main line of an X-ray photoelectron spectrum (XPS). It counts from the clean face's vacuum level, with the substrate's own lines held where they are on the clean face, as spectra are aligned in practice. A measured spectrum counts from the sample's Fermi level, and so lies several eV lower, so it's the distances between the lines here, the substrate's included, that compare with one. A shift is this line less the other, so that a positive one is a higher binding energy. Its initial-state part is the change in the depth of the shell's Kohn–Sham level without a hole, and its final-state part is the rest, which is negative where the hole is better screened. Satellites, multiplets and vibrations are left out.", "method": "Plane-wave PAW DFT in VASP 6.6.1, in r²SCAN, HSE06 and PBEsol, all on that one structure, with a cutoff of 450 eV, real-space projectors, Gaussian smearing of 0.05 eV, the Γ point, and the Coulomb kernel cut off across the vacuum. The PAW files are O, Si_GW, H and C. Each energy is the difference of two self-consistent total energies, with and without the hole (ΔSCF). The hole is spherical and has no spin, and the rest of the core is frozen. The runs have no spin. The electron leaves the slab. Our own classical correction turns the thin slab, with a hole in every cell, into a thick solid with one hole. It treats the hole as a charge in a layered dielectric (after Komsa and Pasquarello, Phys. Rev. Lett. 110, 095505, 2013), whose permittivity is the slab's own answer to a field in r²SCAN. With a hole the bands' fillings are held, with few or no empty bands, so VASP's warnings of too few bands and of their order are expected. The energy is minimised until a step gains under 3 meV, or for at most 16 steps (twice, if those still gain over 30), in PBEsol from the ground state's orbitals, and then in each other functional from the last one's. That aims at the state which grows out of the ground state, though where the hole pulls an empty level down, electrons can drift into it. Charges are Bader's, from critic2, and count the hole's own. They're only a rough guide to a shift, since a hole makes its atom's basin swell, and the border between two atoms of one element moves easily. So a species' gain of Bader electrons overstates what the hole draws from the slab, most of all where its atom is bonded to the surface. A bond here is a distance within about 0.4 Å of the sum of two covalent radii.", "scale": "The calculation gives only differences, so each functional is made to match one measured line of each element, which no shift depends on: Si 2p3/2 at 107.1 eV in SiH4 gas (our estimate from the 107.3 eV that Ozaki et al., 2016 give for Si 2p, which we take for the doublet's centre); O 1s at 539.9 eV in H2O gas (as given by Ozaki et al., 2016); C 1s at 290.84 eV in CH4 gas (as given by Wang and Chong, 2025).", "known_errors": "Our lab check was on OH, water and small molecules on oxides, half of them on TiO₂. r²SCAN missed 14 measured shifts between two lines of one element in one sample by 0.30 eV on average, or 11% of their mean size (HSE06 by 0.31 eV and PBEsol by 0.29 eV), and by 1.1 at most, and had the right sign in 14 of the 14 of 0.2 eV or more. It missed 4 distances between lines of unlike elements by 0.34 eV on average, or 0.16% (HSE06 by 0.26 eV and PBEsol by 0.53 eV), and by 0.5 at most. That met our own marks. It had no case like this one, with such a species on this sort of substrate, so these values' errors may be larger. On the molecules by which we chose the PAW files, r²SCAN's shifts differed on average from those of all-electron PySCF, whose whole core relaxes, by 0.18 eV for Si (7%; 6 molecules; 0.11 eV in the final-state part alone), 0.03 eV for O (2%; 8 molecules; 0.05 eV in the final-state part alone) and 0.05 eV for C (1%; 10 molecules; 0.03 eV in the final-state part alone). In tests on a few insulators and semiconductors, a line moved by 0.03 eV on average and 0.16 at most with the holes twice as far apart, at the same coverage (21 holes, in PBEsol); by 0.03 eV on average and 0.10 at most with a thicker slab (9 holes, in PBEsol); by 0.01 eV on average and 0.08 at most with a finer k-mesh (15 holes, in PBEsol); by 0.03 eV on average and 0.13 at most with a cutoff of 600 eV and exact projectors (9 holes, in r²SCAN). Between our thin slabs of one compound, the distance of the substrate's own lines from each other varies by up to about 0.4 eV (0.7 in SrTiO₃). No shift of a surface species from a free molecule was checked against measurements, and such a one also has the error of the face's vacuum level. The lines are for this coverage, and include the field of the species in the other cells. In three PBEsol tests outside metals, a quarter of the coverage moved a line by 0.14 to 0.37 eV, or 14 to 27% of the species' change to the vacuum level. A line also depends on its structure: bonds 0.02 Å shorter moved one molecule's Hf 4f by 0.22 eV.", "substrate": {"about": "Its own lines are of a hole on one atom near the clean slab's middle, which is only 4 Å under its outermost atoms, moved by their initial-state shifts to the mean of that element's atoms there.", "binding_energy_eV": {"Si 2p3/2": {"r²SCAN": 108.64, "HSE06": 108.69, "PBEsol": 108.4}, "O 1s": {"r²SCAN": 537.97, "HSE06": 537.95, "PBEsol": 537.94}}, "electronic_permittivity_in_the_slab's_middle_in_r²SCAN": 2.2, "change_of_the_vacuum_level_from_the_clean_face's_in_r²SCAN_eV": -0.41}, "lines": [{"line": "Si 2p3/2", "atom": "Si1", "which_is": "Si in SiMe3(OMe) (which has no bond to the surface), bonded to O and 3 C", "atoms_like_it_with_itself": 1, "bond_lengths_ang": {"O": [1.68], "C": [1.86, 1.86, 1.86]}, "height_over_the_clean_face's_outermost_heavy_atom_ang": 2.3, "binding_energy_eV": {"r²SCAN": 106.49, "HSE06": 106.51, "PBEsol": 106.44}, "shifts": [{"from": "the substrate's own line", "eV": {"r²SCAN": -2.15, "HSE06": -2.18, "PBEsol": -1.97}, "initial-state_part_in_r²SCAN_eV": -1.87, "final-state_part_in_r²SCAN_eV": -0.28}, {"from": "free SiMe3(OMe)'s Si bonded to O and 3 C", "eV": {"r²SCAN": 0.18, "HSE06": 0.17, "PBEsol": 0.13}, "initial-state_part_in_r²SCAN_eV": 0.81, "final-state_part_in_r²SCAN_eV": -0.63}], "in_r²SCAN": {"bader_charge_without_and_with_the_hole_e": [2.9, 2.18], "species'_gain_of_bader_electrons_with_the_hole": 0.06, "correction_for_the_hole's_images_already_included_eV": 2.31}}, {"line": "O 1s", "atom": "O2", "which_is": "O in SiMe3(OMe) (which has no bond to the surface), bonded to C and Si", "atoms_like_it_with_itself": 1, "bond_lengths_ang": {"C": [1.43], "Si": [1.68]}, "hydrogen_bonds": ["accepted from O, 1.61 Å from the H"], "height_over_the_clean_face's_outermost_heavy_atom_ang": 1.6, "binding_energy_eV": {"r²SCAN": 538.03, "HSE06": 537.99, "PBEsol": 538.1}, "shifts": [{"from": "the substrate's own line", "eV": {"r²SCAN": 0.06, "HSE06": 0.04, "PBEsol": 0.15}, "initial-state_part_in_r²SCAN_eV": 0.08, "final-state_part_in_r²SCAN_eV": -0.02}, {"from": "free SiMe3(OMe)'s O bonded to C and Si", "eV": {"r²SCAN": 0.45, "HSE06": 0.44, "PBEsol": 0.42}, "initial-state_part_in_r²SCAN_eV": 1.25, "final-state_part_in_r²SCAN_eV": -0.8}], "in_r²SCAN": {"bader_charge_without_and_with_the_hole_e": [-1.39, -0.8], "species'_gain_of_bader_electrons_with_the_hole": 0.08, "correction_for_the_hole's_images_already_included_eV": 2.26}}, {"line": "C 1s", "atom": "C3", "which_is": "C in SiMe3(OMe) (which has no bond to the surface), bonded to 3 H and Si", "atoms_like_it_with_itself": 3, "bond_lengths_ang": {"H": [1.09, 1.09, 1.09], "Si": [1.86]}, "height_over_the_clean_face's_outermost_heavy_atom_ang": 1.9, "binding_energy_eV": {"r²SCAN": 289.78, "HSE06": 289.79, "PBEsol": 289.79}, "shifts": [{"from": "free SiMe3(OMe)'s C bonded to 3 H and Si", "eV": {"r²SCAN": -0.03, "HSE06": -0.04, "PBEsol": -0.08}, "initial-state_part_in_r²SCAN_eV": 0.61, "final-state_part_in_r²SCAN_eV": -0.64}], "in_r²SCAN": {"bader_charge_without_and_with_the_hole_e": [-0.79, -1.41], "species'_gain_of_bader_electrons_with_the_hole": 0.04, "range_of_the_like_atoms'_initial-state_shifts_from_this_one_eV": [-0.13, 0.06], "correction_for_the_hole's_images_already_included_eV": 2.28}}, {"line": "C 1s", "atom": "C4", "which_is": "C in SiMe3(OMe) (which has no bond to the surface), bonded to 3 H and O", "atoms_like_it_with_itself": 1, "bond_lengths_ang": {"H": [1.09, 1.09, 1.09], "O": [1.43]}, "height_over_the_clean_face's_outermost_heavy_atom_ang": 1.7, "binding_energy_eV": {"r²SCAN": 292.07, "HSE06": 292.09, "PBEsol": 291.96}, "shifts": [{"from": "free SiMe3(OMe)'s C bonded to 3 H and O", "eV": {"r²SCAN": -0.07, "HSE06": -0.06, "PBEsol": -0.11}, "initial-state_part_in_r²SCAN_eV": 0.67, "final-state_part_in_r²SCAN_eV": -0.74}], "in_r²SCAN": {"bader_charge_without_and_with_the_hole_e": [0.43, -0.59], "species'_gain_of_bader_electrons_with_the_hole": 0.06, "correction_for_the_hole's_images_already_included_eV": 2.25}}], "agreement_of_the_functionals": {"shifts_whose_sign_they_agree_on": 3, "shifts_whose_sign_they_disagree_on": 0, "other_shifts_within_0.1_eV_of_zero_in_one_or_more": 3, "their_mean_span": "0.08 eV, or 17% of the shifts' mean size"}, "clean_face's_top_atoms'_binding_energies_in_r²SCAN_eV": ["O bonded to H and Si, 0.3 Å deep: 538.52", "Si bonded to 4 O, 1.4 Å deep: 108.74", "O bonded to 2 Si, 1.3 Å deep: 538.13", "Si bonded to 4 O, 1.8 Å deep: 108.64", "O bonded to 2 Si, 1.9 Å deep: 538.04", "Si bonded to 4 O, 2.3 Å deep: 108.73", "O bonded to 2 Si, 2.9 Å deep: 537.98", "Si bonded to 4 O, 2.9 Å deep: 108.63"], "structure": {"about": "In Å, with z along the outward normal. The atoms with lines are numbered, and the rest of the species and the slab's nearest atoms follow.", "cell_ang": [[12.857, 0.0, 0.0], [-2.052, 12.692, 0.0], [0.0, 0.0, 23.0]], "atoms": ["Si1 0.00 0.00 0.00", "O2 1.55 0.09 -0.64", "C3 -0.74 1.65 -0.41", "C4 2.46 -1.01 -0.63", "C 0.12 -0.27 1.84", "H -0.87 -0.29 2.29", "H 0.70 0.52 2.32", "H 0.60 -1.23 2.07", "H -0.75 1.83 -1.49", "H -1.77 1.72 -0.06", "H -0.18 2.47 0.06", "C -0.91 -1.40 -0.82", "H -1.95 -1.41 -0.50", "H -0.47 -2.37 -0.60", "H -0.90 -1.26 -1.91", "H 2.78 -1.23 0.39", "H 3.33 -0.76 -1.23", "H 1.99 -1.90 -1.06", "H 1.78 1.14 -1.83", "O 1.94 1.71 -2.64", "H -3.75 -2.24 -2.20", "O -7.39 -1.62 -2.52", "O -4.01 -1.32 -2.28", "O -1.28 -2.92 -4.05", "O -0.27 -4.53 -2.28", "O 1.30 -2.77 -3.60", "O -2.38 0.41 -3.59", "H 4.42 1.71 -1.98", "O -1.22 2.76 -4.15", "O 2.48 -0.42 -4.14", "H -0.89 4.80 -2.27", "Si -1.34 1.19 -4.55", "O 0.13 0.57 -4.34", "H -6.51 -1.35 -2.21", "Si 0.05 -3.78 -3.70", "Si -3.67 -0.58 -3.69", "O -1.80 4.85 -2.60", "H 1.77 4.12 -2.17", "H 0.02 -5.44 -2.20", "Si 2.36 -1.98 -4.55", "Si 1.67 0.98 -4.06", "O 5.31 2.02 -2.17"]}, "run_times": ["the ground state of a slab in VASP, in PBEsol and then r²SCAN and then HSE06, with its answer to a field (130 atoms): 1,088 s on 16 vCPUs (AMD EPYC).", "a core hole of a slab in VASP, in PBEsol and then r²SCAN and then HSE06, 4 runs (130 atoms): 590 to 1,131 s each on 16 vCPUs (AMD EPYC, Intel Xeon)."]}